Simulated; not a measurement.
{"formula": "Ba9La2S12", "space_group": "C2/m", "property": "electric field gradients and quadrupole couplings", "method": {"name": "r²SCAN+rVV10", "program": "dft", "known_error": "In our tests on 74 crystals, 83 quadrupole couplings of various elements lay typically 10% from the measured ones, and within 25% four times in five, though small ones can be far off."}, "notes": ["The gradients are for atoms at rest. Vzz is the tensor's principal value of largest size. A coupling is the size of eQVzz/h, for the isotope's tabulated quadrupole moment Q (Stone, IAEA, INDC(NDS)-0833, 2021). A site's number counts its element's sites in the structure's order.", "The remaining notes are on the crystal's structure and ground state.", "The gap in r²SCAN+rVV10 is typically 20 to 30% too narrow, by our tests."], "caution": "Some of these results are doubtful; see the notes after them.", "values": {"sites": {"Ba1": {"Vzz_1e21_V_per_m2": 1.86, "asymmetry": 0.87, "isotope": "137Ba", "quadrupole_coupling_size_MHz": 10.6, "highest_NQR_line_MHz": 5.93}, "Ba2": {"Vzz_1e21_V_per_m2": -1.51, "asymmetry": 0.78, "isotope": "137Ba", "quadrupole_coupling_size_MHz": 8.59, "highest_NQR_line_MHz": 4.71}, "Ba3": {"Vzz_1e21_V_per_m2": -6.72, "asymmetry": 0.4, "isotope": "137Ba", "quadrupole_coupling_size_MHz": 38.3, "highest_NQR_line_MHz": 19.7}, "Ba4": {"Vzz_1e21_V_per_m2": -6.66, "asymmetry": 0.42, "isotope": "137Ba", "quadrupole_coupling_size_MHz": 38.0, "highest_NQR_line_MHz": 19.5}, "La": {"Vzz_1e21_V_per_m2": 2.36, "asymmetry": 0.01, "Vzz_axis": "at 56° to its shortest bond (to S)", "isotope": "139La", "quadrupole_coupling_size_MHz": 11.7, "highest_NQR_line_MHz": 2.52}, "S1": {"Vzz_1e21_V_per_m2": -1.65, "asymmetry": 0.09, "isotope": "33S", "quadrupole_coupling_size_MHz": 2.77, "highest_NQR_line_MHz": 1.39}, "S2": {"Vzz_1e21_V_per_m2": 0.46, "asymmetry": 0.48, "isotope": "33S", "quadrupole_coupling_size_MHz": 0.77, "highest_NQR_line_MHz": 0.399}, "S3": {"Vzz_1e21_V_per_m2": -0.186, "asymmetry": 0.33, "isotope": "33S", "quadrupole_coupling_size_MHz": 0.312, "highest_NQR_line_MHz": 0.159}, "S4": {"Vzz_1e21_V_per_m2": -1.65, "asymmetry": 0.1, "isotope": "33S", "quadrupole_coupling_size_MHz": 2.77, "highest_NQR_line_MHz": 1.39}}}, "structure": {"cell": {"a": 7.716, "b": 13.362, "c": 14.67, "beta": 100.1}, "sites": [["Ba", "2a", 0, 0, 0], ["Ba", "4g", 0, 0.3305, 0], ["Ba", "4i", 0.2591, 0, 0.741], ["Ba", "8j", 0.2406, 0.3395, 0.7407], ["La", "4h", 0, 0.1667, 0.5], ["S", "4i", 0.0972, 0, 0.3874], ["S", "4i", 0.3757, 0, 0.1253], ["S", "8j", 0.123, 0.1664, 0.8685], ["S", "8j", 0.1451, 0.3173, 0.3874]], "relaxed_in": "r²SCAN+rVV10", "starting_structure": "a calculated one from the Materials Project"}, "ground_state": {"method": "r²SCAN+rVV10", "program": "dft", "energy_above_hull_meV_per_atom": 51, "magnetic_order": "none"}, "notes_on_the_results": {"notes": ["Where the asymmetry is near 1, Vzz's sign and axis say little."]}, "run_times": {"this_property": ["r²SCAN+rVV10 single point with electric field gradients (23 atoms, 60 k-points): 18 s on 16 vCPUs (AMD EPYC)."]}}